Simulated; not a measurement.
{"formula": "Zr3Ti", "space_group": "Cmcm", "property": "relaxed structure and formation energy", "method": {"name": "r²SCAN", "program": "dft", "known_error": "On alloys and other crystals with few anions or none in our tests, it missed measured formation enthalpies by 0.05 eV per atom and volumes by 1.5% on average. Its competing phases and elements may have used any of our builds. Put on one zero, their energies agreed within 0.13 meV per atom in nine of ten, but about one magnetic run in fifty ended in another state."}, "notes": ["A learned potential took the relaxation's first steps, and DFT finished it. No distortion of lower symmetry was looked for, except any that an order of spins or orbitals brings, so the crystal may be unstable against one.", "The hull is built from a list of measured and predicted phases of these elements, in the same method. Most of those were relaxed by a learned potential and then loosely by DFT, which in a few left the potential's cell as it was.", "In our tests the cohesive energies of 22 transition metals missed by 0.4 eV per atom on average, and a compound carries its elements' errors in proportion.", "The states at the Fermi level are averaged over about 0.1 eV.", "A label such as Zr1 counts that element's sites, in the structure's order.", "The formation energy is relative to ω-Zr (lower in r²SCAN than its usual form) and ω-Ti (lower in r²SCAN than its usual form)."], "caution": "Some of these results are doubtful; see the notes after them.", "structure": {"cell": {"a": 6.372, "b": 10.982, "c": 5.036}, "sites": [["Zr", "4c", 0, 0.0841, 0.25], ["Zr", "8g", 0.2457, 0.3374, 0.25], ["Ti", "4c", 0, 0.5814, 0.25]], "relaxed_in": "r²SCAN", "before_relaxation": {"source": "a calculated one from the Open Quantum Materials Database", "space_group": "Cmcm", "cell": {"a": 6.335, "b": 10.922, "c": 5.049}, "sites": [["Zr", "4c", 0, 0.0842, 0.25], ["Zr", "8g", 0.245, 0.3376, 0.25], ["Ti", "4c", 0, 0.5807, 0.25]]}}, "values": {"formation_energy_eV_per_atom": 0.063, "energy_above_hull_meV_per_atom": 63, "cohesive_energy_eV_per_atom": 5.38, "band_gap_eV": 0.0, "states_at_fermi_level_per_eV_per_atom": 0.81, "unenhanced_sommerfeld_coefficient_mJ_per_K2_per_mol_of_atoms": 1.9, "density_g_per_cm3": 6.06, "volume_Å3_per_atom": 22.02, "magnetic_order": "antiferromagnetic", "kind_of_order_is_decided_in_this_method": false, "net_moment_μB_per_formula_unit": 0.0, "dimensions_of_bonding": 3, "is_polar": false, "nearest_neighbours_Å": {"Ti–Ti": 3.09, "Zr–Ti": 3.1, "Zr–Zr": 3.12}, "neighbours": {"Zr1": "10 Zr (6 at 3.12, 2 at 3.16 and 2 at 3.19 Å) and 2 Ti at 3.19 Å [anticuboctahedron]", "Zr2": "4 Ti (3 at 3.10 and 1 at 3.25 Å) and 8 Zr at 3.12 to 3.24 Å [anticuboctahedron]", "Ti": "2 Ti at 3.09 Å and 10 Zr (6 at 3.10, 2 at 3.19 and 2 at 3.25 Å) [anticuboctahedron]"}, "lowest_mixture_of_other_formulas": [{"formula": "Zr", "share_of_atoms": 0.75}, {"formula": "Ti", "share_of_atoms": 0.25}], "energy_above_that_mixture_meV_per_atom": 63}, "measured": ["Measured on Ti0.25Zr0.75 (alloy, α (hcp), P63/mmc): band gap 0 eV (a metal, no gap)."], "notes_on_the_results": {"notes": ["Another structure of this formula, one built by analogy with a form of HfZr₃, in space group P6_3/mmc, lies 20 meV per atom below the crystal. That structure has a formation energy of 0.043 eV per atom and 21.9 Å³ per atom, and is listed with 8 atoms in its primitive cell. On its own mesh of k-points, that structure's gap is zero in r²SCAN.", "The magnetic order is undecided, since the lowest states are too close to rank with confidence. Only some starts reach its moments, and DFT often gives such a metal moments that the real one lacks, so this one's may not be real."]}, "run_times": {"relaxation_and_ground_state": ["The learned potential PET-MAD, first guess at the structure, which DFT may not use (8 atoms): 15 s on 4 vCPUs (AMD EPYC).", "r²SCAN single point, 16 runs (8 atoms): from 7 s (252 k-points, light settings) to 53 s (192 k-points, spin-polarised, light settings) on 4 vCPUs (Intel Xeon), summing to 5.9 min.", "r²SCAN single point, 8 runs (16 atoms, spin-polarised): from 14 s (96 k-points, light settings) to 49 s (126 k-points, light settings) on 16 vCPUs (Intel Xeon), summing to 4.2 min.", "r²SCAN relaxation, 4 runs (4 steps): from 9 s (8 atoms, 240 k-points) to 97 s (16 atoms, 252 k-points, spin-polarised) on 16 vCPUs (Intel Xeon), summing to 2.5 min.", "r²SCAN single point with band energies (16 atoms, 252 k-points, bands at 150 k-points, spin-polarised): 54 s on 16 vCPUs (Intel Xeon).", "Together these used 2.4 vCPU-hours."]}}